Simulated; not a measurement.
{"formula": "NiSc2SnO6", "space_group": "R3", "property": "piezoelectric response", "method": {"name": "r²SCAN+U (U = 2.4 eV on Ni), from the Berry phases and stresses of strained cells, the Born charges and the vibrations at Γ, at 0 K, with those charges from Berry phases, and with the electronic permittivity in HSE06, in its magnetic order", "program": "dft", "known_error": "In our tests of r²SCAN on three crystals like wurtzite, d₃₃ was 2 to 20% from the measured one, and a soft crystal's coefficients, or those whose electrons' and atoms' parts largely cancel, can be much further off; none of those tests was on a magnet."}, "notes": ["Perturbation theory here doesn't take r²SCAN with spin, so the electronic permittivity, on which k² and g rest in part, is HSE06's. In our tests HSE06's electronic permittivity was 5% below the measured one in MnO, and 7 to 25% below PBEsol+U's in four oxides.", "The coefficients are the independent ones of one domain, in Voigt's notation, with x along a and y in the plane of a and b. e is for a held strain, and d for a free crystal. Both change sign in the inverted crystal.", "The values leave out spin–orbit coupling.", "The remaining notes are on the crystal's structure and ground state.", "In our tests on oxides of divalent Mn or Ni, the gap in r²SCAN with a U was mostly too narrow, by up to 1.8 eV.", "r²SCAN+U can choose the wrong magnetic order, or give one to a crystal that really has none."], "caution": "Some of these results are doubtful; see the notes after them.", "values": {"largest_longitudinal_e_C_per_m2": 0.38, "largest_longitudinal_d_pC_per_N": 2.2, "largest_shear_d_pC_per_N": 4.5, "size_of_hydrostatic_d_pC_per_N": 1.4, "largest_longitudinal_g_mV_m_per_N": 18.3, "largest_thickness_coupling_k2_percent": 0.4, "largest_shear_thickness_coupling_k2_percent": 1.1, "largest_clamped_film_e31f_C_per_m2": 0.51, "largest_harvesting_figure_GPa": 2.2, "e_C_per_m2": {"e11": 0.12, "e14": 0.12, "e15": 0.25, "e22": 0.17, "e31": -0.16, "e33": -0.38}, "d_pC_per_N": {"d11": 0.8, "d14": 1.4, "d15": 3.3, "d22": 1.2, "d31": 0.1, "d33": -1.5}, "elastic_constants_GPa": {"C11": 306, "C12": 156, "C13": 123, "C33": 257, "C44": 80.7, "C14": 4.5, "C15": -2.0}}, "structure": {"cell": {"a": 5.283, "c": 14.205}, "sites": [["Ni", "3a", 0, 0, 0], ["Sc", "3a", 0, 0, 0.2093], ["Sc", "3a", 0, 0, 0.7071], ["Sn", "3a", 0, 0, 0.4995], ["O", "9b", 0.0036, 0.7041, 0.6002], ["O", "9b", 0.0086, 0.3076, 0.1015]], "relaxed_in": "r²SCAN+U (U = 2.4 eV on Ni)", "starting_structure": "a calculated one from the Alexandria database"}, "ground_state": {"method": "r²SCAN+U", "program": "dft", "energy_above_hull_meV_per_atom": 59, "magnetic_order": "antiferromagnetic"}, "notes_on_the_results": {"notes": ["The longitudinal e is largest in size along c, at −0.38 C/m². Of that, +0.13 comes from the electrons with the atoms held, and −0.51 from the atoms' shifts, to which the vibration at 297 cm⁻¹ (70% O and 25% Sc, by kinetic energy) gives −0.78.", "A plate's most nearly longitudinal thickness vibration has a coupling k² of up to 0.4%, with the plate's normal along c. Along it, the static permittivity with the cell held is 14.4, and the stiffness against stretching is 257 GPa. A shear thickness vibration's k² is up to 1.1%, with the normal along (x, y, z) = (0.33, 0.94, 0.09). Its motion is along (x, y, z) = (0.84, −0.26, −0.47), with an e of 0.31 C/m² in size and a stiffness at zero field of 72.5 GPa. The static permittivity along that normal is 13.1.", "In a film that its substrate holds in the plane, the transverse coefficient e₃₁,f, which is the charge on its faces for a stretch in the plane, is up to 0.51 C/m² in size, with the film's normal along (x, y, z) = (0.85, 0.00, 0.52). With that normal, e₃₁,f is −0.51 C/m² for a stretch along (x, y, z) = (−0.43, −0.56, 0.71), against −0.16 for one across that. Of the −0.51, +0.07 comes from the electrons with the atoms held, and −0.58 from the atoms' shifts, to which the vibration at 341 cm⁻¹ (81% O and 10% Sc, by kinetic energy) gives −0.33. The harvesting figure e₃₁,f²/ε is up to 2.2 GPa, with the normal along (x, y, z) = (−0.39, 0.78, 0.49), where the film's relative permittivity is 13.5.", "In size, the largest longitudinal d is 2.2 pC/N, along (x, y, z) = (−0.18, 0.92, 0.36). The largest voltage coefficient g of a plate with electrodes on its faces, which is d over the free crystal's permittivity, both along its normal, is 18.3 mV m/N, along (x, y, z) = (−0.18, 0.92, 0.35). The largest shear coefficient of any cut is 4.5 pC/N in size, with the field along (x, y, z) = (0.34, 0.94, 0.05), and the shear in a plane that contains the field. The hydrostatic coefficient, which is the polarisation that an equal pressure on all sides gives, is 1.4 pC/N in size. For a field along the polar axis, in whichever sense gives the larger result, the least of the three principal strain coefficients is −0.1 pC/N. That is no further from zero than its error of 0.8 pC/N, so its sign isn't settled.", "For comparison, the crystal was relaxed again and calculated wholly in PBEsol, with a U of 6.2 eV on Ni. Its volume there is 0.5% smaller. Its gap on the k-mesh is then 3.36 eV. That gives a largest longitudinal e of 0.33 C/m² and d of 2.5 pC/N. That relaxation, and any run in PBEsol with phonons or Berry phases, count in this record's times, but not in its values."]}, "run_times": {"this_property": ["r²SCAN+U finite-difference Γ-point phonons with their ground state (20 atoms, 49 k-points, spin-polarised): 7.7 min on 16 vCPUs (Intel Xeon).", "r²SCAN+U single point with Berry-phase polarisation, 26 runs (20 atoms, 5×5×5 k-mesh, spin-polarised): 17 to 85 s each on 16 vCPUs, summing to 24 min.", "HSE06 single point (20 atoms, 16 k-points, spin-polarised): 36 s on 16 vCPUs (Intel Xeon).", "HSE06 DFPT permittivity and Born charges with their ground state (20 atoms, 16 k-points, further k-points of its own for the field's response, spin-polarised): 4.0 min on 16 vCPUs (Intel Xeon).", "PBEsol+U single point (20 atoms, 49 k-points, spin-polarised): 15 s on 4 vCPUs (Intel Xeon).", "PBEsol+U single point (20 atoms, 196 k-points, spin-polarised): 13 s on 16 vCPUs (Intel Xeon).", "PBEsol+U relaxation (20 atoms, 49 k-points, spin-polarised, 6 steps): 7 s on 16 vCPUs (AMD EPYC).", "PBEsol+U single point with band energies, 3 runs (20 atoms, 196 k-points, spin-polarised): from 24 s (bands at 15 k-points) to 33 s (bands at 47 k-points) on 16 vCPUs (Intel Xeon), summing to 89 s.", "PBEsol+U DFPT Γ-point phonons, permittivity and Born charges with their ground state (20 atoms, 49 k-points, further k-points of its own for the field's response, spin-polarised): 58 s on 16 vCPUs (AMD EPYC).", "PBEsol+U single point with Berry-phase polarisation (20 atoms, 5×5×5 k-mesh, spin-polarised): 28 s on 4 vCPUs (Intel Xeon).", "PBEsol+U single point with Berry-phase polarisation, 4 runs (20 atoms, 5×5×5 k-mesh, spin-polarised): 13 to 27 s each on 16 vCPUs, summing to 79 s.", "Together these used 11 vCPU-hours."]}}